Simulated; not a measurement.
{"formula": "Rb2BaMgF6", "space_group": "P2_1/c", "property": "orbital make-up of the electronic states", "method": {"name": "r²SCAN, with Löwdin's projections of the states", "program": "our DFT code", "known_error": "In our tests on 61 crystals, our DFT code and VASP agreed within 0.05 eV on a centre and 1 point on a share nine times in ten, but another choice of orbitals often changes a share by 10 to 60% of itself, and typically moves a centre by 0.1 eV, or by 0.3 for an early metal's d and 0.7 for a metal's p."}, "notes": ["Our DFT code projects the states on free atoms' orbitals, made orthogonal by Löwdin's method, and our own script averages over energy, so counts and shares are approximate.", "A shell's centre is the mean energy of the middle 80% of its filled states, over all its element's atoms, and its marks are the means around their 10% and 90% points. Its count includes its share of the bonds, so a formally empty shell has one too.", "What a shell has below the lowest energy that is counted, as in the 2s bands of N, O and F, is left out, so its count can be short.", "Energies are from the valence-band top, and states are counted down to −12 eV, or −17 for Rb 4p and Ba 5p. A shell may have gaps between its marks, so its centre is a mean and needn't be a level. Weight in a distant band can pull a mark far out, and the centre too.", "The shares of the highest filled and the lowest empty state are means over any states that are degenerate with them. Those within 0.3 eV can differ, since a flatter band nearby can outweigh that state.", "The empty d shell of Ba is projected on for the shares, and not for the counts.", "The d shell of Ba is wide enough to take in part of the neighbours' states, so its weight in the filled states can be too high.", "These states are calculated without spin–orbit coupling, which would split Ba 5p and Rb 4p.", "The remaining notes are on the crystal's structure and ground state.", "The gap of a halide in r²SCAN is typically 25 to 35% too narrow, by our tests."], "caution": "Some of these results are doubtful; see the notes after them.", "values": {"filled_shells": {"Rb 4p": {"electrons_per_atom": 6.0, "centre_eV": -7.21, "lower_mark_eV": -7.3, "upper_mark_eV": -7.1}, "Ba 5p": {"electrons_per_atom": 5.9, "centre_eV": -8.5, "lower_mark_eV": -8.6, "upper_mark_eV": -6.3}, "F 2p": {"electrons_per_atom": 5.8, "centre_eV": -0.73, "lower_mark_eV": -1.7, "upper_mark_eV": -0.1}}, "shares_within_0.3_eV_of_the_valence_band_top_percent": {"F 2p": 97, "the rest": 3}, "shares_within_0.3_eV_of_the_conduction_band_bottom_percent": {"F 2p": 1, "Ba 5d": 1, "the rest": 98}, "shares_of_the_highest_filled_state_percent": {"F 2p": 97, "the rest": 3}, "shares_of_the_lowest_empty_state_percent": {"Ba 5d": 1, "the rest": 99}}, "structure": {"cell": {"a": 6.355, "b": 6.309, "c": 10.902, "beta": 124.86}, "sites": [["Rb", "4e", 0.2594, 0.0233, 0.7529], ["Ba", "2a", 0, 0, 0], ["Mg", "2d", 0.5, 0, 0.5], ["F", "4e", 0.218, 0.0122, 0.2811], ["F", "4e", 0.2888, 0.6949, 0.0336], ["F", "4e", 0.3447, 0.2501, 0.0348]], "relaxed_in": "r²SCAN", "starting_structure": "a calculated one from the Alexandria database"}, "ground_state": {"method": "r²SCAN", "program": "our DFT code", "energy_above_hull_meV_per_atom": 70, "magnetic_order": "none"}, "notes_on_the_results": {"notes": ["The highest energy at which Rb 4p holds most of the states is −7.09 eV, and the next band begins 4.65 eV above that. The highest energy at which Ba 5p holds most of the states is −8.44 eV, and the next band begins 1.05 eV above that.", "The rest of the states lies in shells that aren't named, such as most elements' outer s, or in no orbital, as between the atoms. At the conduction-band bottom it is so large that the named shells are a poor description. Most metals' empty p shells aren't projected on, so their neighbours' counts and shares take in part of that weight."]}, "run_times": {"this_property": ["Our DFT code, r²SCAN single point with density of states, 2 runs (20 atoms, 48 k-points, 567-point k-mesh for the density of states): 41 to 55 s each on 16 vCPUs (Intel Xeon).", "Of these, the runs added for the analysis of the shells (methods run: r²SCAN) used 15 vCPU-minutes.", "Of these, the runs added for the analysis of the band edges (methods run: r²SCAN) used 11 vCPU-minutes.", "A calculation may also rest on runs that weren't added for it."]}}